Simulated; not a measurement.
{"formula": "Zr3Ti", "space_group": "Imm2", "property": "electric field gradients and quadrupole couplings", "method": {"name": "r²SCAN", "program": "dft", "known_error": "In our tests on 74 crystals, 83 quadrupole couplings of various elements lay typically 10% from the measured ones, and within 25% four times in five, though small ones can be far off."}, "notes": ["The gradients are for atoms at rest. Vzz is the tensor's principal value of largest size. A coupling is the size of eQVzz/h, for the isotope's tabulated quadrupole moment Q (Stone, IAEA, INDC(NDS)-0833, 2021). A site's number counts its element's sites in the structure's order."], "caution": "Some of these results are doubtful; see the notes after them.", "values": {"sites": {"Zr1": {"Vzz_1e21_V_per_m2": 5.17, "asymmetry": 0.25, "isotope": "91Zr", "quadrupole_coupling_size_MHz": 22.0, "highest_NQR_line_MHz": 6.52}, "Zr2": {"Vzz_1e21_V_per_m2": 4.16, "asymmetry": 0.05, "isotope": "91Zr", "quadrupole_coupling_size_MHz": 17.7, "highest_NQR_line_MHz": 5.3}, "Ti": {"Vzz_1e21_V_per_m2": 2.02, "asymmetry": 0.61, "Vzz_axis": "along b", "isotope": "49Ti", "quadrupole_coupling_size_MHz": 12.0, "highest_NQR_line_MHz": 2.48}}}, "structure": {"cell": {"a": 3.184, "b": 10.058, "c": 5.493}, "sites": [["Zr", "2a", 0, 0, 0], ["Zr", "4d", 0, 0.2435, 0.3455], ["Ti", "2b", 0, 0.5, 0.0174]], "relaxed_in": "r²SCAN", "starting_structure": "a calculated one from the Alexandria database"}, "ground_state": {"method": "r²SCAN", "program": "dft", "energy_above_hull_meV_per_atom": 61, "magnetic_order": "none"}, "notes_on_the_results": {"notes": ["At Zr1 and Zr2, a coarser mesh of k-points may change the gradient by up to a quarter, or by 0.04 × 10²¹ V/m² where it is small.", "The remaining notes are on the crystal's structure and ground state.", "Another structure of this formula, one built by analogy with a form of HfZr₃, in space group P6_3/mmc, lies 18 meV per atom below the crystal."]}, "run_times": {"this_property": ["r²SCAN single point with electric field gradients, 2 runs (4 atoms): 25 s (5,184 k-points) and 67 s (12,288 k-points) on 16 vCPUs (Intel Xeon)."]}}